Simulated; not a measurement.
{"formula": "Rb3KU2Te6", "space_group": "C2/m", "property": "relaxed structure and formation energy", "method": {"name": "r²SCAN+rVV10", "program": "dft", "known_error": "On compounds of Pa to Cm in our tests, with or without rVV10, it missed over 50 measured formation enthalpies by 0.07 to 0.08 eV per atom and 147 volumes by 2.2% on average. Its competing phases and elements may have used any of our builds. Put on one zero, their energies agreed within 0.13 meV per atom in nine of ten, but about one magnetic run in fifty ended in another state."}, "notes": ["A learned potential took the relaxation's first steps, and DFT finished it. No distortion of lower symmetry was looked for, except any that an order of spins or orbitals brings, so the crystal may be unstable against one.", "The hull is built from a list of measured and predicted phases of these elements, in the same method. Most of those were relaxed by a learned potential and then loosely by DFT, which in a few left the potential's cell as it was.", "In our tests the cohesive energies of Th to Cm missed by up to 1 eV per atom.", "A label such as Rb1 counts that element's sites, in the structure's order.", "The formation energy is relative to bcc Rb, bcc K, α-U and trigonal Te.", "Our list of phases has no other structure of this formula, so none was compared.", "A partly filled 5f shell has several states in r²SCAN, and a calculation can end in one that is up to 0.1 eV per atom above the lowest, with another gap and another ranking of the magnetic orders.", "The moments on uranium are the spins alone, without the orbital moment, which opposes the spin and is usually as large or larger. The real moments on uranium, and their order, may be quite different, or they may vanish.", "Uranium has no stable isotope, so this crystal is radioactive.", "With moments on an open 5f shell, the gap in r²SCAN+rVV10 was typically one to two thirds of HSE06's in our tests, both without spin–orbit coupling, which may narrow them.", "r²SCAN+rVV10 can choose the wrong magnetic order, or give one to a crystal that really has none."], "structure": {"cell": {"a": 21.328, "b": 4.642, "c": 10.07, "beta": 106.79}, "sites": [["Rb", "2a", 0, 0, 0], ["Rb", "4i", 0.3454, 0, 0.6653], ["K", "2c", 0, 0, 0.5], ["U", "4i", 0.3319, 0, 0.1683], ["Te", "4i", 0.1727, 0, 0.6318], ["Te", "4i", 0.1791, 0, 0.0551], ["Te", "4i", 0.4746, 0, 0.2406]], "relaxed_in": "r²SCAN+rVV10", "before_relaxation": {"source": "a calculated one from the Alexandria database", "space_group": "C2/m", "cell": {"a": 21.608, "b": 4.634, "c": 10.28, "beta": 106.92}, "sites": [["Rb", "2a", 0, 0, 0], ["Rb", "4i", 0.3455, 0, 0.6632], ["K", "2c", 0, 0, 0.5], ["U", "4i", 0.3314, 0, 0.1648], ["Te", "4i", 0.1738, 0, 0.6388], ["Te", "4i", 0.1795, 0, 0.0499], ["Te", "4i", 0.4732, 0, 0.2389]]}}, "values": {"formation_energy_eV_per_atom": -1.199, "energy_above_hull_meV_per_atom": 17, "cohesive_energy_eV_per_atom": 3.74, "band_gap_eV": 0.51, "gap_is_direct": false, "least_direct_gap_eV": 0.65, "density_g_per_cm3": 5.35, "volume_Å3_per_atom": 39.78, "magnetic_order": "antiferromagnetic", "kind_of_order_is_decided_in_this_method": true, "net_moment_μB_per_formula_unit": 0.0, "dimensions_of_bonding": 3, "is_polar": false, "nearest_neighbours_Å": {"U–Te": 2.92, "K–Te": 3.42, "Rb–Te": 3.51}, "neighbours": {"Rb1": "6 Te (4 at 3.51 and 2 at 3.70 Å) [RbTe₆ octahedron, angles 75 to 105°]", "Rb2": "6 Te at 3.60 to 3.80 Å [RbTe₆ octahedron, angles 73 to 102°]", "K": "6 Te (4 at 3.42 and 2 at 3.54 Å) [KTe₆ octahedron, angles 78 to 102°]", "U": "6 Te at 2.92 to 3.19 Å [UTe₆ octahedron, angles 83 to 97°]", "Te1": "2 U at 3.09 Å (97° apart), 1 K at 3.54 Å and 3 Rb (1 at 3.60 and 2 at 3.72 Å)", "Te2": "3 U (1 at 3.13 and 2 at 3.19 Å) and 3 Rb (1 at 3.70 and 2 at 3.80 Å)", "Te3": "1 U at 2.92 Å, 2 K at 3.42 Å and 3 Rb (2 at 3.51 and 1 at 3.68 Å)"}, "lowest_mixture_of_other_formulas": [{"formula": "Rb2UTe3", "space_group": "C2/m", "share_of_atoms": 0.75, "formation_energy_eV_per_atom": -1.212, "structure_is_from": "the Materials Project"}, {"formula": "K2UTe3", "space_group": "C2/m", "share_of_atoms": 0.25, "formation_energy_eV_per_atom": -1.228, "structure_is_from": "the Materials Project"}], "energy_above_that_mixture_meV_per_atom": 17}, "notes_on_the_results": {"notes": ["Through its 6 Te, U shares edges with 4 U. That count leaves out Rb and K.", "The band gap is indirect, from Γ to the zone-boundary point k = (0.5, 0.5, −0.5). The least direct gap lies at the zone-boundary point k = (1, 0, 0). Spin–orbit coupling, which is left out, splits the 5f bands of uranium, and may change the band gap markedly. Here k is in the reciprocal axes of the conventional cell.", "Its bands and formation energy have no values with spin–orbit coupling, since the further runs for that didn't find the crystal's gap again, even without the coupling. In r²SCAN+rVV10 their gaps are 0.40 eV with it and none without it, on their own k-mesh."]}, "run_times": {"relaxation_and_ground_state": ["The learned potential PET-OMat, first guess at the structure, which DFT may not use (12 atoms): 11 s on 4 vCPUs (AMD EPYC).", "r²SCAN+rVV10 single point (12 atoms, 24 k-points, spin-polarised): 2.6 min on 4 vCPUs (Intel Xeon).", "r²SCAN+rVV10 single point, 5 runs (spin-polarised, light settings): from 36 s (12 atoms, 96 k-points) to 2.8 min (24 atoms, 48 k-points) on 16 vCPUs, summing to 7.6 min.", "r²SCAN+rVV10 relaxation, 4 runs (12 atoms, spin-polarised): from 4.2 min (60 k-points, 6 steps) to 12 min (96 k-points, 7 steps) on 16 vCPUs, summing to 27 min.", "r²SCAN+rVV10 single point, 7 runs (light settings): from 6 s (12 atoms, 80 k-points) to 2.0 min (24 atoms, 40 k-points, spin-polarised) on 16 vCPUs, summing to 5.5 min.", "r²SCAN+rVV10 single point with band energies, 3 runs (12 atoms, spin-polarised): from 13 s (24 k-points, bands at 13 k-points) to 1.8 min (96 k-points, bands at 86 k-points) on 16 vCPUs, summing to 3.1 min.", "r²SCAN+rVV10+SOC single point with band energies, 2 runs (12 atoms, 24 k-points): 2.0 min (with a search for the band edges over many further k-points) and 2.1 min (bands at 13 k-points) on 16 vCPUs (Intel Xeon).", "Together these used 13 vCPU-hours."]}}